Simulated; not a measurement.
{"formula": "Ba5SnCl5", "space_group": "C2/m", "property": "relaxed structure and formation energy", "method": {"name": "r²SCAN+rVV10", "program": "dft"}, "notes": ["The values with spin–orbit coupling rest on a further run, with no atom moved. All the others leave it out.", "The hull is built from a list of measured and predicted phases of these elements, in the same method. Most of those were relaxed by a learned potential and then loosely by DFT, which in a few left the potential's cell as it was.", "The states at the Fermi level are averaged over about 0.1 eV.", "A label such as Ba1 counts that element's sites, in the structure's order.", "The formation energy is relative to bcc Ba, grey Sn and Cl₂ molecules.", "Our list of phases has no other structure of this formula, so none was compared."], "structure": {"cell": {"a": 14.408, "b": 6.519, "c": 9.273, "beta": 108.41}, "sites": [["Ba", "2a", 0, 0, 0], ["Ba", "4i", 0.3318, 0, 0.1706], ["Ba", "4i", 0.3359, 0, 0.6621], ["Sn", "2b", 0, 0.5, 0], ["Cl", "2d", 0, 0.5, 0.5], ["Cl", "4i", 0.1729, 0, 0.8343], ["Cl", "4i", 0.1672, 0, 0.3395]], "relaxed_in": "r²SCAN+rVV10", "before_relaxation": {"source": "a guess, made by putting other elements into a known structure and scaling its cell", "space_group": "C2/m", "cell": {"a": 14.84, "b": 6.555, "c": 9.375, "beta": 108.67}, "sites": [["Ba", "2a", 0, 0, 0], ["Ba", "4i", 0.3441, 0, 0.1594], ["Ba", "4i", 0.3447, 0, 0.6835], ["Sn", "2b", 0, 0.5, 0], ["Cl", "2d", 0, 0.5, 0.5], ["Cl", "4i", 0.1686, 0, 0.8305], ["Cl", "4i", 0.1761, 0, 0.3375]]}}, "values": {"formation_energy_eV_per_atom": -2.158, "energy_above_hull_meV_per_atom": 123, "cohesive_energy_eV_per_atom": 4.08, "band_gap_eV": 0.0, "states_at_fermi_level_per_eV_per_atom": 0.29, "unenhanced_sommerfeld_coefficient_mJ_per_K2_per_mol_of_atoms": 0.69, "density_g_per_cm3": 3.95, "volume_Å3_per_atom": 37.57, "magnetic_order": "none", "formation_energy_with_spin_orbit_eV_per_atom": -2.158, "band_gap_with_spin_orbit_eV": 0.0, "states_at_fermi_level_with_spin_orbit_per_eV_per_atom": 0.29, "dimensions_of_bonding": 3, "is_polar": false, "nearest_neighbours_Å": {"Ba–Cl": 3.18, "Ba–Sn": 3.26}, "neighbours": {"Ba1": "2 Sn at 3.26 Å and 4 Cl (2 at 3.30 and 2 at 3.31 Å)", "Ba2 and Ba3": "5 Cl at 3.18 to 3.26 Å and 1 Sn at 3.28 to 3.29 Å", "Sn": "6 Ba (2 at 3.26, 2 at 3.28 and 2 at 3.29 Å) [octahedron]", "Cl1": "4 Ba (2 at 3.18 and 2 at 3.24 Å)", "Cl2 and Cl3": "5 Ba at 3.20 to 3.31 Å"}, "lowest_mixture_of_other_formulas": [{"formula": "BaCl2", "space_group": "Pnma", "share_of_atoms": 0.682, "formation_energy_eV_per_atom": -3.03, "structure_is_from": "the Materials Project"}, {"formula": "Ba2Sn", "space_group": "Pnma", "share_of_atoms": 0.273, "formation_energy_eV_per_atom": -0.788, "structure_is_from": "the Materials Project"}, {"formula": "Ba", "share_of_atoms": 0.045}], "energy_above_that_mixture_meV_per_atom": 123}, "notes_on_the_results": {"notes": ["DFT reaches this structure both by itself and after a learned potential has taken the relaxation's first steps. No distortion of lower symmetry was looked for, except any that an order of spins or orbitals brings, so the crystal may be unstable against one.", "Through its 4 Cl, Ba1 shares edges with 2 Ba, and corners with 12 Ba (Ba–Cl–Ba 89 to 178°). Through its 5 Cl, Ba2 shares edges with 6 Ba, and corners with 7 Ba (Ba–Cl–Ba 89 to 180°). Through its 5 Cl, Ba3 shares edges with 5 Ba, and corners with 9 Ba (Ba–Cl–Ba 89 to 180°). That count leaves out Sn.", "No moments survive from a start with parallel spins."], "on_the_method": {"known_error": "On compounds with a large volume per atom in our tests, it missed measured formation enthalpies by 0.06 eV per atom and volumes by 1.7% on average. Its competing phases and elements may have used any of our builds. Put on one zero, their energies agreed within 0.13 meV per atom in nine of ten, but about one magnetic run in fifty ended in another state."}}, "run_times": {"relaxation_and_ground_state": ["The learned potential PET-MAD, first guess at the structure, which DFT may not use (11 atoms): 13 s on 4 vCPUs (AMD EPYC).", "r²SCAN+rVV10 single point, 3 runs (11 atoms): from 8 s (50 k-points, light settings) to 41 s (30 k-points, spin-polarised) on 4 vCPUs, summing to 79 s.", "r²SCAN+rVV10 single point (11 atoms, 50 k-points, spin-polarised, light settings): 8 s on 16 vCPUs (Intel Xeon).", "r²SCAN+rVV10 relaxation, 3 runs (11 atoms): from 7 s (36 k-points, 5 steps) to 39 s (108 k-points, 6 steps) on 16 vCPUs (Intel Xeon), summing to 69 s.", "r²SCAN+rVV10 single point with band energies (11 atoms, 120 k-points, bands at 154 k-points): 30 s on 16 vCPUs (Intel Xeon).", "r²SCAN+rVV10 single point with density of states (11 atoms, 50 k-points, 400-point k-mesh for the density of states): 20 s on 16 vCPUs (Intel Xeon).", "r²SCAN+rVV10+SOC single point with density of states (11 atoms, 50 k-points, 400-point k-mesh for the density of states): 37 s on 16 vCPUs (Intel Xeon).", "Together these used 50 vCPU-minutes."]}}